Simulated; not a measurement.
{"formula": "PaF4", "space_group": "P-42_1c", "property": "relaxed structure and formation energy", "method": {"name": "r²SCAN", "program": "dft", "known_error": "On compounds of Pa to Cm in our tests, with or without rVV10, it missed over 50 measured formation enthalpies by 0.07 to 0.08 eV per atom and 147 volumes by 2.2% on average. Its competing phases and elements may have used any of our builds. Put on one zero, their energies agreed within 0.13 meV per atom in nine of ten, but about one magnetic run in fifty ended in another state."}, "notes": ["A learned potential took the relaxation's first steps, and DFT finished it. No distortion of lower symmetry was looked for, except any that an order of spins or orbitals brings, so the crystal may be unstable against one.", "The values with spin–orbit coupling rest on a further run, with no atom moved and the spins started along c. All the others leave it out. With Pa to Cm we haven't tested the coupling's effect on the formation energy against measurement, and it can differ much between functionals and between programs.", "The hull is built from a list of measured and predicted phases of these elements, in the same method. Most of those were relaxed by a learned potential and then loosely by DFT, which in a few left the potential's cell as it was.", "In our tests the cohesive energies of Th to Cm missed by up to 1 eV per atom.", "The formation energy is relative to tetragonal Pa and F₂ molecules.", "Few compounds of Pa have been made, so a missing competing phase is likelier than usual.", "A partly filled 5f shell has several states in r²SCAN, and a calculation can end in one that is up to 0.1 eV per atom above the lowest, with another gap and another ranking of the magnetic orders.", "The moments on protactinium are the spins alone, without the orbital moment, which opposes the spin and is usually as large or larger. The real moments on protactinium, and their order, may be quite different, or they may vanish.", "Protactinium has no stable isotope, so this crystal is radioactive.", "With spin–orbit coupling a gap in r²SCAN is usually too narrow, so it needn't be nearer the real one than the gap without.", "r²SCAN can choose the wrong magnetic order, or give one to a crystal that really has none."], "caution": "Some of these results are doubtful; see the notes after them.", "values": {"formation_energy_eV_per_atom": -4.131, "energy_above_hull_meV_per_atom": 7, "cohesive_energy_eV_per_atom": 6.11, "band_gap_eV": 0.57, "gap_is_direct": false, "least_direct_gap_eV": 0.6, "density_g_per_cm3": 7.39, "volume_Å3_per_atom": 13.79, "magnetic_order": "ferromagnetic", "kind_of_order_is_decided_in_this_method": false, "net_moment_μB_per_formula_unit": 1.0, "formation_energy_with_spin_orbit_eV_per_atom": -4.129, "band_gap_with_spin_orbit_eV": 0.42, "dimensions_of_bonding": 3, "is_polar": false, "nearest_neighbours_Å": {"Pa–F": 2.28}, "neighbours": {"Pa": "8 F (4 at 2.28 and 4 at 2.35 Å) [PaF₈ triangular dodecahedron]", "F": "2 Pa at 2.28 and 2.35 Å (151° apart)"}, "lowest_mixture_of_other_formulas": [{"formula": "Pa2F9", "space_group": "I-43m", "share_of_atoms": 0.733, "formation_energy_eV_per_atom": -4.128, "structure_is_by_analogy": true}, {"formula": "PaF3", "space_group": "P6_3cm", "share_of_atoms": 0.267, "formation_energy_eV_per_atom": -3.812, "structure_is_by_analogy": true}], "energy_above_that_mixture_meV_per_atom": -87}, "measured": ["Measured on PaF4 (monoclinic, ZrF4 type, C2/c): density 6.36 g/cm³."], "structure": {"cell": {"a": 5.101, "c": 5.301}, "sites": [["Pa", "2a", 0, 0, 0], ["F", "8e", 0.17, 0.2568, 0.3289]], "relaxed_in": "r²SCAN", "before_relaxation": {"source": "a calculated one from the Open Quantum Materials Database", "space_group": "P-42_1c", "cell": {"a": 4.966, "c": 5.218}, "sites": [["Pa", "2a", 0, 0, 0], ["F", "8e", 0.1485, 0.2656, 0.3372]]}}, "notes_on_the_results": {"notes": ["Through its 8 F, Pa shares corners with 8 Pa.", "The crystal lies 7 meV per atom above another structure of this formula, one built by analogy with a form of ZrF₄, in space group P2_1/c. That structure has a formation energy of −4.138 eV per atom and 15.7 Å³ per atom, and is listed with 20 atoms in its primitive cell. On its own mesh of k-points, that structure's gap is 1.0 eV in r²SCAN (a full calculation may find another magnetic order, and a gap that differs by about 1 eV).", "The magnetic order is undecided, since the lowest states are too close to rank with confidence.", "The gap depends on the order: in r²SCAN and on the same k-points, another state, with opposed spins and no net moment, has a gap that is 0.21 eV wider.", "The band gap is indirect, from Γ to a point near k = (0.3, 0, 0). Both edges of the gap belong to the majority spin. The least direct gap within one spin lies at Γ. r²SCAN puts the filled 5f levels of protactinium too high and the empty ones too low, so the real gap may be much wider than r²SCAN's, as it was by 1.5 to 2 eV in our tests of three dioxides. Here k is in the reciprocal axes of the conventional cell.", "Spin–orbit coupling changes the gap by at most a third, and on average narrows the direct gaps by under a third of the least one, so the bands are taken not to be inverted by it."]}, "run_times": {"relaxation_and_ground_state": ["The learned potential PET-MAD, first guess at the structure, which DFT may not use (10 atoms): 10 s on 4 vCPUs (AMD EPYC).", "r²SCAN single point, 14 runs: from 6 s (10 atoms, 5×5×5 k-mesh, light settings) to 38 s (10 atoms, 250 k-points, spin-polarised) on 4 vCPUs (Intel Xeon), summing to 4.7 min.", "r²SCAN single point, 3 runs (20 atoms, spin-polarised): from 13 s (54 k-points, light settings) to 26 s (144 k-points) on 16 vCPUs (Intel Xeon), summing to 65 s.", "r²SCAN relaxation (10 atoms, 128 k-points, spin-polarised, 7 steps): 38 s on 4 vCPUs (Intel Xeon).", "r²SCAN single point with band energies (10 atoms, 288 k-points, bands at 109 k-points, spin-polarised): 55 s on 16 vCPUs (Intel Xeon).", "r²SCAN single point with band energies, 2 runs (10 atoms, spin-polarised): 18 s (5×5×5 k-mesh, bands at 13 k-points) and 39 s (288 k-points, bands at 11 k-points) on 4 vCPUs (Intel Xeon).", "r²SCAN+SOC single point with band energies, 2 runs (10 atoms, 5×5×5 k-mesh): 14 s (bands at 13 k-points) and 20 s (with a search for the band edges over many further k-points) on 16 vCPUs (Intel Xeon).", "Together these used 67 vCPU-minutes."]}}